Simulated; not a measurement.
{"formula": "Li4BaCu3F12", "space_group": "Im-3", "property": "relaxed structure and formation energy", "method": {"name": "r²SCAN+U (U = 3 eV on Cu)", "program": "dft", "known_error": "On oxides, oxysalts and halides of mono- and divalent Cu in our tests, each left out of the fit of its elements' energies, it missed measured formation enthalpies by 0.02 eV per atom on average. Its competing phases and elements may have used any of our builds. Put on one zero, their energies agreed within 0.13 meV per atom in nine of ten, but about one magnetic run in fifty ended in another state."}, "notes": ["A learned potential took the relaxation's first steps, and DFT finished it. No distortion of lower symmetry was looked for, except any that an order of spins or orbitals brings, so the crystal may be unstable against one.", "The hull is built from a list of measured and predicted phases of these elements, in the same method. Most of those were relaxed by a learned potential and then loosely by DFT, which in a few left the potential's cell as it was.", "The energies of the metals with a U, and of O₂, F₂ and Cl₂, each have a shift that is fitted to measured formation enthalpies.", "The formation energy is relative to bcc Li, bcc Ba, Cu's fitted energy and F₂'s fitted energy.", "Our list of phases has no other structure of this formula, so none was compared.", "In our tests on five chlorides and bromides, the gap in r²SCAN with a U was up to 1.5 eV too narrow. We have tested no fluoride, whose gap may be several eV too narrow.", "r²SCAN+U can choose the wrong magnetic order, or give one to a crystal that really has none."], "caution": "Some of these results are doubtful; see the notes after them.", "structure": {"cell": {"a": 7.529}, "sites": [["Li", "8c", 0.25, 0.25, 0.25], ["Ba", "2a", 0, 0, 0], ["Cu", "6b", 0, 0.5, 0.5], ["F", "24g", 0, 0.1752, 0.3168]], "relaxed_in": "r²SCAN+U (U = 3 eV on Cu)", "before_relaxation": {"source": "a calculated one from the Alexandria database", "space_group": "Im-3", "cell": {"a": 7.68}, "sites": [["Li", "8c", 0.25, 0.25, 0.25], ["Ba", "2a", 0, 0, 0], ["Cu", "6b", 0, 0.5, 0.5], ["F", "24g", 0, 0.1719, 0.3168]]}}, "values": {"formation_energy_eV_per_atom": -2.764, "energy_above_hull_meV_per_atom": 0, "band_gap_eV": 3.72, "gap_is_direct": false, "least_direct_gap_eV": 3.99, "density_g_per_cm3": 4.54, "volume_Å3_per_atom": 10.67, "magnetic_order": "ferromagnetic", "kind_of_order_is_decided_in_this_method": false, "net_moment_μB_per_formula_unit": 3.0, "dimensions_of_bonding": 3, "is_polar": false, "nearest_neighbours_Å": {"Cu–F": 1.91, "Li–F": 2.03, "Ba–F": 2.73}, "neighbours": {"Li": "6 F at 2.03 Å [LiF₆ octahedron]", "Ba": "12 F at 2.73 Å [BaF₁₂ icosahedron]", "Cu": "4 F at 1.91 Å [CuF₄ square]", "F": "1 Cu at 1.91 Å, 2 Li at 2.03 Å and 1 Ba at 2.73 Å"}, "shortest_distances_of_other_pairs_Å": {"Li–Ba": 3.26, "Li–Cu": 3.26, "Li–Li": 3.76, "Ba–Cu": 3.76, "Cu–Cu": 3.76}, "lowest_mixture_of_other_formulas": [{"formula": "Ba2Cu5F14", "space_group": "C2/c", "share_of_atoms": 0.525, "formation_energy_eV_per_atom": -2.567, "structure_is_from": "the Materials Project"}, {"formula": "LiF", "space_group": "Fm-3m", "share_of_atoms": 0.4, "formation_energy_eV_per_atom": -3.182, "structure_is_from": "the Materials Project"}, {"formula": "CuF2", "space_group": "P2_1/c", "share_of_atoms": 0.075, "formation_energy_eV_per_atom": -1.878, "structure_is_from": "the Materials Project"}], "energy_above_that_mixture_meV_per_atom": -3}, "notes_on_the_results": {"notes": ["The lowest orders that were compared lie within 1 meV per magnetic atom of each other, so in this method the crystal would order only below about 10 K, if at all, unless other pairs of spins couple more strongly.", "Through its 6 F, Li shares faces with 2 Ba, and corners with 6 Li (Li–F–Li 136°) and 6 Cu. Through its 12 F, Ba shares faces with 8 Li, and edges with 6 Cu. Through its 4 F, Cu shares edges with 2 Ba, and corners with 8 Li.", "The magnetic order is undecided, since the lowest states are too close to rank with confidence.", "Occupations of the d shells' natural orbitals, out of 1 for each spin, with U = 3 eV on Cu: Cu, majority 1.00 × 2, 0.99 × 3 and minority 1.00 × 3, 0.98, 0.23.", "The electrons with a U may settle in several states, and this is the lowest that a search found in this cell.", "The band gap runs from the top of the valence bands at a point near k = (0.67, 0.33, 0) in the majority spin to the bottom of the conduction bands at H in the other. The least direct gap within one spin lies at a point near k = (0.4, 0, 0.03). Here k is in the reciprocal axes of the conventional cell."]}, "run_times": {"relaxation_and_ground_state": ["The learned potential PET-MAD, first guess at the structure, which DFT may not use (20 atoms): 12 s on 4 vCPUs (AMD EPYC).", "r²SCAN+U single point, 10 runs: from 7 s (20 atoms, 4×4×4 k-mesh, spin-polarised) to 47 s (40 atoms, 16 k-points, spin-polarised, light settings) on 4 vCPUs, summing to 3.6 min.", "r²SCAN+U single point, 2 runs (spin-polarised): 13 s (40 atoms, 108 k-points) and 17 s (20 atoms, 6×6×6 k-mesh) on 16 vCPUs.", "r²SCAN+U search for the lowest filling of the orbitals, 2 runs (20 atoms, 3×3×3 k-mesh, spin-polarised, light settings): 7 to 13 s each on 4 vCPUs.", "r²SCAN+U relaxation (20 atoms, 4×4×4 k-mesh, spin-polarised, 4 steps): 7 s on 16 vCPUs (AMD EPYC).", "r²SCAN+U single point with band energies, 3 runs (20 atoms, 6×6×6 k-mesh, spin-polarised): from 7 s (bands at 15 k-points) to 13 s (bands at 38 k-points) on 16 vCPUs (AMD EPYC), summing to 29 s.", "Together these used 34 vCPU-minutes."]}}